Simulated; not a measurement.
{"formula": "La4AlGe3", "space_group": "Pmm2", "property": "plasma frequency and Fermi velocity", "method": {"name": "r²SCAN", "program": "The DFT code and BoltzTraP2 26.3.1", "known_error": "In our tests on 28 metals, its plasma frequencies missed the measured ones by 13% in the median and were mostly too high, most of all in the magnets Fe and FeSn, at 1.7 and 2.6 times the measured."}, "notes": ["BoltzTraP2 interpolated the bands from 424 irreducible k-points. The sums over the Fermi surface are at 300 K, without spin–orbit coupling. The plasma frequency is Drude's, unscreened. All electrons are taken to have one mean free path λ, which isn't calculated. Correlations that make electrons heavier are left out.", "These are the figures of the magnetic order that is given, and can change much with that order.", "The remaining notes are on the crystal's structure and ground state.", "r²SCAN can give a metal moments that are too large, or that the real one lacks, and can choose the wrong order."], "structure": {"cell": {"a": 4.159, "b": 4.596, "c": 11.567}, "sites": [["La", "1a", 0, 0, 0], ["La", "1b", 0, 0.5, 0.4948], ["La", "1c", 0.5, 0, 0.2798], ["La", "1d", 0.5, 0.5, 0.7831], ["Al", "1a", 0, 0, 0.7042], ["Ge", "1b", 0, 0.5, 0.2128], ["Ge", "1c", 0.5, 0, 0.567], ["Ge", "1d", 0.5, 0.5, 0.0677]], "relaxed_in": "r²SCAN", "starting_structure": "a calculated one from the Alexandria database"}, "values": {"plasma_frequency_eV": 2.5, "rms_fermi_velocity_1e5_m_per_s": 3.49, "resistivity_times_mean_free_path_1e-16_ohm_m2": 29.3, "lowest_plasma_frequency_eV": 1.59, "highest_plasma_frequency_eV": 3.66, "resistivity_times_mean_free_path_along_best_axis_1e-16_ohm_m2": 14.5, "resistivity_times_mean_free_path_along_worst_axis_1e-16_ohm_m2": 63.1, "spin_polarisation_of_current_percent": 1}, "ground_state": {"method": "r²SCAN", "program": "dft", "energy_above_hull_meV_per_atom": 64, "magnetic_order": "ferrimagnetic", "kind_of_order_is_decided_in_this_method": false}, "notes_on_the_results": {"notes": ["The plasma frequency is 3.66 eV along a, 1.67 along b and 1.59 along c, with a root mean square of 2.50.", "The resistivity times λ is 14.5 × 10⁻¹⁶ Ω m² along a, 57.1 along b and 63.1 along c, with a harmonic mean of 29.3.", "The mean plasma frequency is 1.78 eV for the majority spin and 1.75 eV for the minority spin, which add in squares. In these sums the two spins have 0.24 and 0.30 states per eV and atom, with root-mean-square velocities of 3.73 and 3.28 × 10⁵ m/s. With one relaxation time, the current's spin polarisation is 1%, in favour of the majority spin."]}, "run_times": {"this_property": ["r²SCAN single point with band energies, 5 runs (8 atoms, 432 k-points, spin-polarised): from 27 s (bands at 168 k-points) to 54 s (bands at 320 k-points) on 16 vCPUs (AMD EPYC), summing to 3.6 min.", "BoltzTraP2, band interpolation and Boltzmann transport, 3 runs (8 atoms, 10 bands): from 4 s (168 irreducible k-points) to 5 s (424 irreducible k-points) on 4 vCPUs (AMD EPYC), summing to 14 s.", "Together these used 59 vCPU-minutes."]}}